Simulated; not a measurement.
{"formula": "HfZr6Nb", "space_group": "Amm2", "property": "Bader charges", "method": {"name": "r²SCAN, with Bader's analysis of the density", "program": "our DFT code", "known_error": "In our tests on over 100 crystals, our DFT code's and VASP's mean charges of an element differed by 0.01 e in the median, and by about 0.3 e at most, in perchlorates, where our DFT code's match a calculation with all the electrons."}, "notes": ["Sites are numbered by element in the order of the structure's list, and are given only where an element's atoms differ by 0.05 e or more.", "A Bader charge is not an oxidation state: in a salt it's usually smaller, and in an alloy it also counts how the atoms share the space.", "Our own script averages the atoms' charges, and gives any maximum of the density on a bond between two like atoms of a non-metal or metalloid to those atoms.", "Electrons between the atoms, as in an electride, count as an atom's unless the density has a maximum there.", "The values leave out spin–orbit coupling."], "structure": {"cell": {"a": 4.741, "b": 7.973, "c": 9.519}, "sites": [["Hf", "2a", 0, 0, 0], ["Zr", "2b", 0.5, 0, 0.2112], ["Zr", "2b", 0.5, 0, 0.7714], ["Zr", "4d", 0, 0.221, 0.271], ["Zr", "4e", 0.5, 0.2147, 0.4995], ["Nb", "2a", 0, 0, 0.5578]], "relaxed_in": "r²SCAN", "starting_structure": "a calculated one from the Alexandria database"}, "values": {"mean_charges_e": {"Hf": -0.09, "Zr": 0.27, "Nb": -1.53}, "charges_of_unlike_sites_e": {"Zr1": -0.42, "Zr2": 0.62, "Zr3": 0.31, "Zr4": 0.4}, "mean_basin_volumes_Å3": {"Hf": 23.5, "Zr": 21.2, "Nb": 29.3}}, "ground_state": {"method": "r²SCAN", "program": "our DFT code", "energy_above_hull_meV_per_atom": 89, "magnetic_order": "none"}, "run_times": {"this_property": ["Our DFT code, r²SCAN single point with Bader charges (8 atoms, 512 k-points): 60 s on 4 vCPUs (Intel Xeon)."]}}